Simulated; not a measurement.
{"series": "O on the dangling bonds in a stack of HfO₂ on Si(001)", "what_changes": "the site", "about": "These values are gathered from the members' own records, and the series may have further members that aren't given here. A pair of members is compared in the methods that have both. The methods disagree on it if two put it in opposite orders, each by more than any stated margin, and it's otherwise too close to tell if one is within that margin. Signs are counted likewise. A percentage is null where the mean size is within the margin. Agreement between methods doesn't show that they're right.", "quantities": [{"quantity": "the binding energy against the free atoms or radicals, in eV, with the Fermi level at mid-gap in Si", "methods_and_checks": ["Plane-wave PAW DFT, with waves that fade out about a cutoff of 510 eV and end at 561, the one k-point (¼, ¼, ¼) and 0.01 eV of Gaussian smearing. The meta-GGA r²SCAN and the screened hybrid HSE06 each relaxed all the atoms, at a fixed lattice. The learned potential PET-MAD proposed the forms. Each defect is in its lowest held charge, and a group such as OH is whole unless a note says otherwise. A layer's band edges are calculated apart, in the same functional on a k-mesh, and lined up by the potential at its inner atoms. They are the bulk material's, and lack a thin layer's confinement, though a monolayer's are those of the lone sheet. A crystal's have r²SCAN's shift from spin–orbit coupling, which nothing else has, and a glass's lie in the tails of its bands. Against 10 measured activation energies of H₂'s reaction with dangling bonds and of the H's loss, with zero-point terms, HSE06 was 0.35 eV off on average (16% of their size). That missed our marks, but beat predicting no change between like cases. The others' mean misses were: HISS 0.36 eV (17%), r²SCAN 0.39 eV (18%). At the Si and Ge of a channel, its barriers counted from H₂ in the gas were on average 0.33 eV too low (21%), and its energies to free an H atom 0.48 eV too high (18%). Some of the measured barriers count from H₂ dissolved in the oxide, which could move that first error by 0.1 eV (6%) either way. Those are all in Si, SiGe, SiC or SiO₂, and no other material's, passivant's or step's energy was checked. r²SCAN's anharmonic X–H stretches were on average 2.6% from 12 measured ones, some of them on free surfaces. That failed our check, as it did no better between like cases than predicting no change. Against 10 measured levels of dangling bonds at Si and SiC under SiO₂, HSE06 was 0.58 eV off on average (28% of the gap). That failed our check, as it did no better between like cases than predicting no change. On Si its +1/0 levels were on average 0.31 eV too low (28%), and its 0/−1 levels 0.13 eV too high (12%). On SiC those of a C adatom over a second-layer C, which may not be the measured centre, were 2.01 eV too high (62%). Against 46 measured levels of main-group defects in bulk crystals, placed in the middle of such stacks' channels, HSE06 gave a value for 43, and was 0.13 eV off on average (7% of the gap). That missed our marks, but beat predicting no change between like cases. Against 24 measured levels of transition metals placed likewise, HSE06 was 0.18 eV off on average (13% of the gap). That passed our check. Against 9 measured levels in insulators, which are less surely assigned, HSE06 gave a value for 7, and was 0.54 eV off on average (8% of the insulator's calculated gap), mostly too low. That missed our marks, but beat predicting no change between like cases. Against 36 measured valence offsets at insulators, HSE06 was 0.73 eV off on average (36% of their size), mostly too low. That missed our marks, but beat predicting no change between like cases. HSE06's isotropic hyperfine couplings were a median of 22% from 9 measured ones. That missed our marks, but beat predicting no change between like cases. For HfO₂ on Si(001), the HSE06 barrier for holes from Si into amorphous HfO₂, as a mean over its interfaces, is 0.20 eV (8%) under the median of 6 laboratories' measurements, which span 0.6 eV. For HfO₂ on Si(001), the HSE06 barrier for electrons from the valence edge of Si into amorphous HfO₂, as a mean over its interfaces, is 0.07 eV (2%) under one laboratory's measurement. "], "members": [{"member": "a dangling bond on Si, backed by three Si, at H111, 0.6 Å into the Si from interface 1, the upper (001) face of Si under HfO₂", "note": "At mid-gap HSE06 has the charge 0 when bare, and −1 with the passivant. The stack was built round an H atom at this site, so a larger passivant may have less room than one that was there as the insulator grew. In HSE06 the passivant isn't only a cap, as it also bonds to other atoms: in charge −1, Hf224. Such a charge's energies aren't those of one bond. Bare: In r²SCAN charge +1 lies 0.39 eV lower, by its relaxation alone, once the defect has moved to a site nearby, which isn't counted here.", "HSE06": 6.0, "HISS": 5.96, "r²SCAN": 6.36}, {"member": "a dangling bond on Si, backed by three Si, at H124, 0.7 Å into the Si from interface 2, the lower (001) face of Si under HfO₂", "note": "At mid-gap HSE06 has the charge −1 when bare, and −1 with the passivant. The stack was built round an H atom at this site, so a larger passivant may have less room than one that was there as the insulator grew. In HSE06 the passivant isn't only a cap, as it also bonds to other atoms: in charge −1, Hf169. Such a charge's energies aren't those of one bond.", "HSE06": 7.36, "HISS": 7.54, "r²SCAN": 7.62}, {"member": "a dangling bond on Si, backed by two Si and one O, at H113, 0.5 Å into the Si from interface 1, the upper (001) face of Si under HfO₂", "note": "At mid-gap HSE06 has the charge 0 when bare, and −1 with the passivant. The stack was built round an H atom at this site, so a larger passivant may have less room than one that was there as the insulator grew. In HSE06 the passivant isn't only a cap, as it also bonds to other atoms: in charge −1, Hf146. Such a charge's energies aren't those of one bond.", "HSE06": 6.28, "HISS": 6.22, "r²SCAN": 6.67}, {"member": "a dangling bond on Si, backed by two Si and one O, at H122, 0.6 Å into the Si from interface 2, the lower (001) face of Si under HfO₂", "note": "At mid-gap HSE06 has the charge 0 when bare, and −1 with the passivant. The stack was built round an H atom at this site, so a larger passivant may have less room than one that was there as the insulator grew. In HSE06 the passivant isn't only a cap, as it also bonds to other atoms: in charge −1, Hf179. Such a charge's energies aren't those of one bond.", "HSE06": 7.03, "HISS": 7.05, "r²SCAN": 7.35}], "agreement": {"margin": 0.05, "all methods": {"on_each_member's_sign": {"agree": 4, "disagree": 0}, "on_each_pair's_order": {"agree": 6, "disagree": 0}}, "HISS against HSE06": {"on_each_member's_sign": {"agree": 4, "disagree": 0}, "on_each_pair's_order": {"agree": 6, "disagree": 0}, "mean_difference": 0.025, "mean_absolute_difference_as_percent_of_the_mean_size": 1.1, "mean_absolute_difference_in_changes_between_members_as_percent_of_their_mean_size": 16.1}, "r²SCAN against HSE06": {"on_each_member's_sign": {"agree": 4, "disagree": 0}, "on_each_pair's_order": {"agree": 6, "disagree": 0}, "mean_difference": 0.332, "mean_absolute_difference_as_percent_of_the_mean_size": 5.0, "mean_absolute_difference_in_changes_between_members_as_percent_of_their_mean_size": 8.9}}}, {"quantity": "the energy that passivation takes up, in eV, with atoms exchanged with their elements and the Fermi level at mid-gap in Si", "methods_and_checks": ["Plane-wave PAW DFT, with waves that fade out about a cutoff of 510 eV and end at 561, the one k-point (¼, ¼, ¼) and 0.01 eV of Gaussian smearing. The meta-GGA r²SCAN and the screened hybrid HSE06 each relaxed all the atoms, at a fixed lattice. The learned potential PET-MAD proposed the forms. Each defect is in its lowest held charge, and a group such as OH is whole unless a note says otherwise. A layer's band edges are calculated apart, in the same functional on a k-mesh, and lined up by the potential at its inner atoms. They are the bulk material's, and lack a thin layer's confinement, though a monolayer's are those of the lone sheet. A crystal's have r²SCAN's shift from spin–orbit coupling, which nothing else has, and a glass's lie in the tails of its bands. Against 10 measured activation energies of H₂'s reaction with dangling bonds and of the H's loss, with zero-point terms, HSE06 was 0.35 eV off on average (16% of their size). That missed our marks, but beat predicting no change between like cases. The others' mean misses were: HISS 0.36 eV (17%), r²SCAN 0.39 eV (18%). At the Si and Ge of a channel, its barriers counted from H₂ in the gas were on average 0.33 eV too low (21%), and its energies to free an H atom 0.48 eV too high (18%). Some of the measured barriers count from H₂ dissolved in the oxide, which could move that first error by 0.1 eV (6%) either way. Those are all in Si, SiGe, SiC or SiO₂, and no other material's, passivant's or step's energy was checked. r²SCAN's anharmonic X–H stretches were on average 2.6% from 12 measured ones, some of them on free surfaces. That failed our check, as it did no better between like cases than predicting no change. Against 10 measured levels of dangling bonds at Si and SiC under SiO₂, HSE06 was 0.58 eV off on average (28% of the gap). That failed our check, as it did no better between like cases than predicting no change. On Si its +1/0 levels were on average 0.31 eV too low (28%), and its 0/−1 levels 0.13 eV too high (12%). On SiC those of a C adatom over a second-layer C, which may not be the measured centre, were 2.01 eV too high (62%). Against 46 measured levels of main-group defects in bulk crystals, placed in the middle of such stacks' channels, HSE06 gave a value for 43, and was 0.13 eV off on average (7% of the gap). That missed our marks, but beat predicting no change between like cases. Against 24 measured levels of transition metals placed likewise, HSE06 was 0.18 eV off on average (13% of the gap). That passed our check. Against 9 measured levels in insulators, which are less surely assigned, HSE06 gave a value for 7, and was 0.54 eV off on average (8% of the insulator's calculated gap), mostly too low. That missed our marks, but beat predicting no change between like cases. Against 36 measured valence offsets at insulators, HSE06 was 0.73 eV off on average (36% of their size), mostly too low. That missed our marks, but beat predicting no change between like cases. HSE06's isotropic hyperfine couplings were a median of 22% from 9 measured ones. That missed our marks, but beat predicting no change between like cases. For HfO₂ on Si(001), the HSE06 barrier for holes from Si into amorphous HfO₂, as a mean over its interfaces, is 0.20 eV (8%) under the median of 6 laboratories' measurements, which span 0.6 eV. For HfO₂ on Si(001), the HSE06 barrier for electrons from the valence edge of Si into amorphous HfO₂, as a mean over its interfaces, is 0.07 eV (2%) under one laboratory's measurement. "], "members": [{"member": "a dangling bond on Si, backed by three Si, at H111, 0.6 Å into the Si from interface 1, the upper (001) face of Si under HfO₂", "note": "At mid-gap HSE06 has the charge 0 when bare, and −1 with the passivant. The stack was built round an H atom at this site, so a larger passivant may have less room than one that was there as the insulator grew. In HSE06 the passivant isn't only a cap, as it also bonds to other atoms: in charge −1, Hf224. Such a charge's energies aren't those of one bond. Bare: In r²SCAN charge +1 lies 0.39 eV lower, by its relaxation alone, once the defect has moved to a site nearby, which isn't counted here.", "HSE06": -3.28, "HISS": -3.43, "r²SCAN": -3.54}, {"member": "a dangling bond on Si, backed by three Si, at H124, 0.7 Å into the Si from interface 2, the lower (001) face of Si under HfO₂", "note": "At mid-gap HSE06 has the charge −1 when bare, and −1 with the passivant. The stack was built round an H atom at this site, so a larger passivant may have less room than one that was there as the insulator grew. In HSE06 the passivant isn't only a cap, as it also bonds to other atoms: in charge −1, Hf169. Such a charge's energies aren't those of one bond.", "HSE06": -4.64, "HISS": -5.01, "r²SCAN": -4.8}, {"member": "a dangling bond on Si, backed by two Si and one O, at H113, 0.5 Å into the Si from interface 1, the upper (001) face of Si under HfO₂", "note": "At mid-gap HSE06 has the charge 0 when bare, and −1 with the passivant. The stack was built round an H atom at this site, so a larger passivant may have less room than one that was there as the insulator grew. In HSE06 the passivant isn't only a cap, as it also bonds to other atoms: in charge −1, Hf146. Such a charge's energies aren't those of one bond.", "HSE06": -3.56, "HISS": -3.69, "r²SCAN": -3.84}, {"member": "a dangling bond on Si, backed by two Si and one O, at H122, 0.6 Å into the Si from interface 2, the lower (001) face of Si under HfO₂", "note": "At mid-gap HSE06 has the charge 0 when bare, and −1 with the passivant. The stack was built round an H atom at this site, so a larger passivant may have less room than one that was there as the insulator grew. In HSE06 the passivant isn't only a cap, as it also bonds to other atoms: in charge −1, Hf179. Such a charge's energies aren't those of one bond.", "HSE06": -4.32, "HISS": -4.52, "r²SCAN": -4.52}], "agreement": {"margin": 0.05, "all methods": {"on_each_member's_sign": {"agree": 4, "disagree": 0}, "on_each_pair's_order": {"agree": 6, "disagree": 0}}, "HISS against HSE06": {"on_each_member's_sign": {"agree": 4, "disagree": 0}, "on_each_pair's_order": {"agree": 6, "disagree": 0}, "mean_difference": -0.212, "mean_absolute_difference_as_percent_of_the_mean_size": 5.4, "mean_absolute_difference_in_changes_between_members_as_percent_of_their_mean_size": 15.9}, "r²SCAN against HSE06": {"on_each_member's_sign": {"agree": 4, "disagree": 0}, "on_each_pair's_order": {"agree": 6, "disagree": 0}, "mean_difference": -0.225, "mean_absolute_difference_as_percent_of_the_mean_size": 5.7, "mean_absolute_difference_in_changes_between_members_as_percent_of_their_mean_size": 8.7}}}]}